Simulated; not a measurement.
{"formula": "RhF3", "space_group": "Fd-3m", "property": "Bader charges", "method": {"name": "r²SCAN, with Bader's analysis of the density", "program": "our DFT code", "known_error": "In our tests on over 100 crystals, our DFT code's and VASP's mean charges of an element differed by 0.01 e in the median, and by about 0.3 e at most, in perchlorates, where our DFT code's match a calculation with all the electrons."}, "notes": ["A Bader charge is not an oxidation state: in a salt it's usually smaller, and in an alloy it also counts how the atoms share the space.", "Our own script averages the atoms' charges, and gives any maximum of the density on a bond between two like atoms of a non-metal or metalloid to those atoms.", "The remaining notes are on the crystal's structure and ground state.", "In our tests on compounds of Rh, Ir, Pd, Pt or Au with oxygen or a halogen, the gap in r²SCAN was typically 30 to 50% narrower than HSE06's, which may itself be too wide."], "structure": {"origin_choice": 2, "cell": {"a": 10.27}, "sites": [["Rh", "16c", 0, 0, 0], ["F", "48f", 0.3261, 0.125, 0.125]], "relaxed_in": "r²SCAN", "starting_structure": "a calculated one from the Open Quantum Materials Database"}, "values": {"mean_charges_e": {"Rh": 1.72, "F": -0.57}, "mean_basin_volumes_Å3": {"Rh": 12.1, "F": 13.5}}, "ground_state": {"method": "r²SCAN", "program": "our DFT code", "energy_above_hull_meV_per_atom": 31, "magnetic_order": "none"}, "notes_on_the_results": {"notes": ["The basins leave out 22% of the cell, where the density is under 0.001 electrons per bohr³.", "The remaining notes are on the crystal's structure and ground state.", "The crystal lies 31 meV per atom above another structure of this formula, a measured one (COD 2310599) in space group R-3c."]}, "run_times": {"this_property": ["Our DFT code, r²SCAN single point with Bader charges (16 atoms, 5×5×5 k-mesh): 9 s on 4 vCPUs (AMD EPYC)."]}}